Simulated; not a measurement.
{"formula": "Al4C2SeS", "space_group": "I-4", "property": "point defect", "of": {"defect": "Co on Al's site"}, "method": {"name": "HSE06 supercell at one k-point, with the atoms held where r²SCAN left them after a search in PBEsol, and corrected for its size", "program": "VASP 6.6.1, with our DFT code for the band gap and the permittivities, and pydefect 0.10.1 for the correction", "known_error": "Twelve levels of V to Ni in five semiconductors, none an oxide or halide, lay 0.2 eV too near the valence band on average and up to 0.75."}, "notes": ["Charges from +4 to −2 were calculated, in a supercell of 64 atoms whose images lie 10.2 Å apart. There, at one mean-value k-point, away from Γ, VASP relaxed 34 defect structures with PBEsol, and then, with r²SCAN, the best at each charge that the defect held. A relaxation stops, often at its first step in the second functional, once it is predicted to gain under 4 meV more in the first or 8 meV in the second, and that gain is counted. One that runs out of steps may have up to 50 meV left. The size correction (after Kumagai and Oba) uses a static permittivity of 9.1 to 10.9 by axis.", "VASP then ran HSE06 on five of the defect's structures and on the perfect cell, with the atoms held. Those are the states that were stable in r²SCAN or might become so, with any other spin that lay lowest in PBEsol but that neither of the two could hold, and the hybrid hasn't tested any other charge. The valence-band top is the perfect cell's highest level, moved by r²SCAN's step from its k-point to the true top, and the gap of 2.3 eV is HSE06's by our DFT code.", "Where Co has a partly filled d or f shell, its levels are less sure, since its structures and spins come from semilocal functionals, and a hybrid too can misplace such a shell.", "An electron that might trap itself beside it wasn't sought. Only the nearest neighbours are listed, so longer bonds may be left out.", "The remaining notes are on the crystal's structure and ground state.", "The gap in r²SCAN is typically 20 to 30% too narrow, by our tests."], "values": {"host_band_gap_eV": 2.29, "stable_charges": [1, 0, -1], "transition_levels": [{"charges": "+1/0", "above_valence_band_eV": 0.25, "below_conduction_band_eV": 2.03}, {"charges": "0/-1", "above_valence_band_eV": 1.22, "below_conduction_band_eV": 1.07}]}, "structure": {"cell": {"a": 5.099, "c": 9.741}, "sites": [["Al", "8g", 0.1685, 0.2448, 0.1273], ["C", "2a", 0, 0, 0], ["C", "2c", 0, 0.5, 0.25], ["Se", "2b", 0, 0, 0.5], ["S", "2d", 0, 0.5, 0.75]], "relaxed_in": "r²SCAN", "starting_structure": "a calculated one from the Open Quantum Materials Database"}, "ground_state": {"method": "r²SCAN", "program": "our DFT code", "energy_above_hull_meV_per_atom": 8, "magnetic_order": "none"}, "notes_on_the_results": {"notes": ["As the Fermi level rises through the gap, the defect's charge goes from +1 to 0, then −1. (+1/0) lies 0.25 eV above the valence-band top and 2.03 eV below the conduction-band bottom. (0/−1) lies 1.22 eV above the valence-band top and 1.07 eV below the conduction-band bottom.", "Counting from the valence-band top, the study from r²SCAN's energies, in the same gap, has (+2/+1) at 0.22 eV; (+1/0) at 0.66 eV; (0/−1) at 1.63 eV.", "At a charge of 0, with four unpaired electrons and 81% of the atoms' spin on one Co, it has 2 C at 1.94 Å, 1 S at 2.43 Å and 1 Se at 2.50 Å, where Al had 2 C at 1.96 Å, 1 S at 2.42 Å and 1 Se at 2.47 Å. At a charge of −1, with three unpaired electrons and 93% of the atoms' spin on one Co, it has 2 C at 2.01 Å, 1 S at 2.39 Å and 1 Se at 2.47 Å, where Al had 2 C at 1.96 Å, 1 S at 2.42 Å and 1 Se at 2.47 Å. At a charge of +1, with three unpaired electrons and 88% of the atoms' spin on one Co, it has 2 C at 1.89 Å, 1 S at 2.36 Å and 1 Se at 2.46 Å, where Al had 2 C at 1.96 Å, 1 S at 2.42 Å and 1 Se at 2.47 Å."]}, "run_times": {"this_property": ["Our DFT code, r²SCAN single point (8 atoms, 75 k-points): 5 s on 4 vCPUs (AMD EPYC).", "Our DFT code, HSE06 single point with band energies (8 atoms, 75 k-points, bands at 2 k-points): 40 s on 16 vCPUs (AMD EPYC).", "Our DFT code, r²SCAN single point with band energies (8 atoms, 128 k-points, bands at 4 k-points): 7 s on 4 vCPUs (AMD EPYC).", "Our DFT code, r²SCAN DFPT Γ-point phonons, permittivity and Born charges with their ground state (8 atoms, 128 k-points, further k-points of its own for the field's response): 23 s on 16 vCPUs (AMD EPYC).", "pydefect, finite-size charge corrections, 41 runs: 2 to 3 s each on 4 vCPUs, summing to 92 s.", "Its runs, timed or not, include those on the perfect crystal, and the semilocal search for the defect's structures."]}}